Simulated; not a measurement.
{"material": "amorphous SiO₂/largely crystalline HfO₂ with an oxide layer of 75% V and 25% Dy", "family": "dipole layers between amorphous silica and largely crystalline hafnia", "design": {"dopant": "V", "codopant": "Dy", "share": 25}, "added_cations_1e14_per_cm2": {"Dy": 1.81, "V": 5.44}, "method": "Learned potentials made this structure. NEP89 quenched the two films, and PET-MAD relaxed them, and then, with every mass set to 25 u, melted the middle of the stack at 5000 K, held it at 3200 K for 4.5 ps, cooled it to 1400 K in 9 ps and then to 100 K, and relaxed it. r²SCAN in our DFT code at 500 eV (PAW, Γ point, dipole correction) then relaxed it for up to 12 steps, towards 0.12 eV/Å. Atoms tagged 0 stayed where the potentials put them, and those tagged 2 moved as one body. The undoped stacks' and crystalline oxides' values were calculated beforehand in our DFT code, with the same PAW files. A threshold shift is the vacuum step of a blank, which is the same stack with a layer of HfO₂, less this stack's. The learned potential is poor for open 4f shells, so it melted Y in place of Dy, and only the DFT relaxation tells the two apart. There Dy is trivalent, with its 4f electrons held in the core, so their levels are left out of the gap.", "check_against_measurements": "This method missed its check: for six elements, differences between mean shifts were 0.32 V off, where 0.25 was allowed and predicting no change gives 0.44. That supports a large change's direction, and not its size. The other quantities are unchecked. Measured with Dy alone, in other stacks: about −0.25 V from a 1 nm cap, of which an unknown share reached the interface (Van Elshocht et al., Journal of Vacuum Science and Technology B 27, 209, 2009). No measured shift was compared for V.", "limits": "There is no silicon channel, gate metal or fixed charge, and the layer was put at the interface by hand. The potentials have no explicit long-range electrostatics. PET-MAD's energies favour large dipoles more than r²SCAN's do, so it probably exaggerates differences between layers. The slab's free faces can set its gap. The melt's height is fixed by an assumed volume for each oxide, which the added thickness mostly repeats.", "note": "This is one small glass. Its step scatters from glass to glass by 0.6 to 1.2 V, depending on the layer, so only the mean of many is a prediction. A state's shares are as our DFT code divides it among the atoms, and another division would give other shares.", "caution": "Some of these results are doubtful; see the notes after them.", "zero_of_the_shifts": "The blank only adds HfO₂ to HfO₂, which should shift nothing, yet its vacuum step lies 0.26 ± 0.05 V from that of the stack with no layer, for an unknown cause. So the zero of these shifts is unsure by about that much, and those from the blank were mostly more negative than the measured ones. This layer's mean shift is negative from the blank and positive from the stack with no layer, so the calculation doesn't show which way it moves a threshold.", "threshold_shift_of_all_cells_V": {"mean": -0.246, "standard_error": 0.07, "cells": 124, "mean_from_the_stack_with_no_layer": 0.017}, "r2SCAN": {"vacuum_step_hafnia_less_silica_eV": -0.56, "slab_gap_eV": 1.624, "highest_filled_state_shares": {"O": 0.95, "Si": 0.0, "Hf": 0.05, "V": 0.0, "Dy": 0.0}, "lowest_empty_state_shares": {"O": 0.23, "Si": 0.02, "Hf": 0.0, "V": 0.75, "Dy": 0.0}, "threshold_shift_V": -0.405, "largest_force_left_eV_per_angstrom": 0.088, "dopants": {"Dy": {"effective_coordination_number": 4.76, "oxygen_bond_angstrom": 2.196, "share_of_its_oxygens_on_Si": 0.3, "share_of_its_oxygens_on_Hf": 0.4}, "V": {"effective_coordination_number": 3.69, "oxygen_bond_angstrom": 1.705, "share_of_its_oxygens_on_Si": 0.32, "share_of_its_oxygens_on_Hf": 0.36}}, "Si_O_Si_bridges": 43, "oxygens_on_one_Si": 10, "O_O_bonds": 0}, "HSE06_on_that_structure": {"vacuum_step_hafnia_less_silica_eV": -0.627, "slab_gap_eV": 2.96}, "structure_from_the_learned_potentials": {"cell_angstrom": [10.5, 10.5, 30.0], "elements": "O Si Si Si O O O Si O O O O O O O Si O O Si Si O O Si O O Si O O Si O Si O Si O Si O O O Si O O O O O Si Si O O O Si O O O O Si O O Si O O O O O Si O Si O Si Si Si O O O O Hf O O O Hf Hf O Hf O Hf Hf O O Hf O O O O Hf O O O O Hf Hf O O O Hf O O Hf O O O O Hf O Hf Hf O O Hf Hf Hf O O O O O O O O O Hf O O Hf Hf Hf Hf O O O O Hf O O O O O V O O O O O Dy Dy V O O V O V O O V O O O V O O O O", "tags": "00010101100101010011101101110001011110000001000010010101011110101100010112121211111222221212111212222222112122211212121121221211112122121122211111111111111111111111111111", "positions_angstrom": [[7.743, 0.365, 5.66], [9.655, 6.299, 8.278], [7.18, 1.645, 6.535], [8.57, 5.935, 11.079], [1.966, 5.513, 5.862], [2.497, 3.823, 9.708], [10.245, 7.582, 7.493], [1.687, 9.211, 10.398], [0.7, 10.472, 10.754], [6.762, 8.245, 5.465], [7.498, 1.3, 8.113], [9.257, 6.813, 12.256], [8.402, 5.485, 7.628], [5.086, 0.436, 11.197], [0.429, 5.288, 8.2], [8.634, 0.303, 13.026], [3.124, 0.401, 6.886], [3.268, 7.054, 7.624], [10.281, 8.083, 12.382], [1.443, 4.342, 13.146], [4.614, 3.746, 11.276], [9.973, 4.476, 5.908], [5.536, 6.775, 11.208], [5.707, 8.363, 11.493], [5.882, 6.712, 7.453], [10.418, 7.807, 15.272], [6.987, 6.12, 11.003], [7.289, 10.009, 10.18], [1.796, 0.036, 7.756], [5.55, 1.588, 6.335], [4.544, 6.226, 8.211], [0.809, 8.02, 11.079], [3.195, 3.532, 8.302], [9.226, 6.609, 9.769], [9.627, 3.077, 11.779], [8.852, 0.716, 14.535], [10.448, 3.752, 13.025], [1.057, 1.199, 8.65], [6.973, 10.341, 8.662], [4.412, 6.795, 5.326], [4.245, 4.676, 7.828], [9.366, 8.758, 5.474], [4.045, 2.17, 8.411], [4.945, 6.112, 12.594], [7.913, 9.271, 6.054], [8.308, 4.665, 6.231], [7.144, 5.593, 5.427], [2.264, 9.379, 8.801], [2.52, 3.106, 13.172], [2.872, 6.86, 6.046], [5.365, 10.351, 8.304], [4.686, 6.494, 9.828], [7.734, 9.245, 7.703], [2.991, 9.439, 11.322], [6.051, 6.814, 5.841], [0.259, 2.664, 10.683], [7.751, 3.126, 6.205], [6.283, 9.873, 11.452], [9.532, 9.514, 12.528], [3.595, 0.592, 13.363], [0.583, 7.8, 13.792], [1.903, 3.441, 7.29], [2.112, 5.078, 11.869], [0.908, 4.65, 6.768], [0.211, 6.49, 16.325], [3.596, 0.36, 11.809], [0.64, 10.018, 6.785], [0.274, 8.526, 6.294], [4.538, 0.976, 7.453], [1.139, 1.417, 10.239], [1.712, 7.989, 5.656], [7.1, 10.318, 12.751], [7.392, 0.61, 17.281], [2.262, 5.836, 22.853], [7.416, 4.036, 19.069], [10.235, 2.34, 22.646], [0.59, 8.853, 16.287], [2.263, 9.336, 22.856], [10.195, 2.148, 20.515], [4.808, 5.948, 20.44], [1.244, 5.981, 18.957], [10.408, 6.034, 20.546], [6.388, 5.85, 19.166], [3.728, 9.335, 24.253], [6.393, 0.592, 23.151], [7.508, 2.343, 22.854], [4.98, 5.841, 22.669], [6.393, 7.59, 23.152], [2.949, 7.206, 16.854], [5.023, 0.589, 24.626], [7.128, 9.267, 19.422], [7.838, 4.092, 24.67], [7.768, 7.298, 19.51], [6.05, 4.037, 20.96], [0.763, 4.095, 20.903], [7.505, 9.341, 22.856], [0.674, 2.635, 18.8], [3.728, 2.334, 24.253], [8.985, 2.34, 24.234], [10.277, 7.59, 24.601], [7.837, 0.593, 24.669], [10.234, 5.839, 22.646], [3.727, 5.835, 24.251], [4.98, 9.34, 22.67], [1.165, 7.599, 21.041], [1.318, 7.841, 17.897], [2.58, 7.584, 24.67], [10.138, 0.658, 17.4], [2.58, 4.085, 24.669], [5.024, 7.586, 24.627], [1.148, 0.585, 23.134], [3.122, 2.163, 19.238], [2.183, 4.081, 19.208], [1.148, 4.085, 23.131], [1.663, 9.575, 18.86], [2.58, 0.585, 24.674], [4.711, 2.499, 20.58], [8.985, 5.839, 24.234], [1.657, 0.982, 18.036], [5.883, 2.462, 18.887], [10.278, 4.087, 24.602], [9.087, 7.607, 20.983], [10.276, 0.59, 24.602], [5.024, 4.089, 24.628], [6.287, 7.516, 21.052], [4.981, 2.342, 22.67], [1.016, 0.582, 21.062], [7.858, 7.953, 17.423], [0.115, 9.279, 20.581], [3.498, 4.296, 20.739], [2.263, 2.334, 22.856], [5.316, 9.272, 20.32], [1.148, 7.586, 23.132], [8.984, 9.339, 24.234], [8.744, 9.882, 18.141], [7.507, 5.84, 22.855], [10.304, 3.709, 15.798], [2.114, 4.27, 17.032], [7.838, 7.59, 24.668], [6.393, 4.091, 23.152], [10.233, 9.34, 22.646], [8.483, 2.907, 20.245], [9.946, 8.284, 18.796], [5.579, 0.669, 21.023], [6.382, 8.76, 15.272], [5.446, 5.212, 14.068], [2.345, 1.33, 16.318], [9.313, 0.236, 19.885], [5.694, 3.633, 13.811], [4.852, 10.378, 18.467], [2.676, 1.588, 10.983], [3.663, 2.087, 14.824], [8.91, 2.03, 16.194], [3.059, 3.595, 11.34], [4.249, 5.045, 15.404], [5.183, 1.678, 16.327], [4.151, 6.009, 16.928], [1.62, 5.208, 14.485], [0.91, 4.87, 16.033], [6.806, 5.979, 14.762], [4.031, 7.739, 19.968], [5.775, 1.105, 17.747], [5.583, 6.78, 16.86], [8.903, 5.528, 19.329], [8.869, 1.708, 12.144], [7.22, 7.549, 15.802], [3.984, 5.216, 18.486], [7.809, 3.522, 17.276], [8.778, 4.32, 11.191], [8.826, 7.828, 15.027]]}, "structure_after_r2SCAN": {"cell_angstrom": [10.5, 10.5, 30.0], "elements": "O Si Si Si O O O Si O O O O O O O Si O O Si Si O O Si O O Si O O Si O Si O Si O Si O O O Si O O O O O Si Si O O O Si O O O O Si O O Si O O O O O Si O Si O Si Si Si O O O O Hf O O O Hf Hf O Hf O Hf Hf O O Hf O O O O Hf O O O O Hf Hf O O O Hf O O Hf O O O O Hf O Hf Hf O O Hf Hf Hf O O O O O O O O O Hf O O Hf Hf Hf Hf O O O O Hf O O O O O V O O O O O Dy Dy V O O V O V O O V O O O V O O O O", "tags": "00010101100101010011101101110001011110000001000010010101011110101100010112121211111222221212111212222222112122211212121121221211112122121122211111111111111111111111111111", "positions_angstrom": [[7.743, 0.365, 5.66], [9.655, 6.299, 8.278], [7.18, 1.645, 6.535], [8.581, 5.992, 11.105], [1.966, 5.513, 5.862], [2.548, 3.841, 9.728], [10.245, 7.582, 7.493], [1.678, 9.22, 10.413], [0.675, 10.473, 10.737], [6.762, 8.245, 5.465], [7.498, 1.3, 8.113], [9.269, 6.876, 12.278], [8.402, 5.485, 7.628], [5.081, 0.472, 11.161], [0.429, 5.288, 8.2], [8.583, 0.39, 13.045], [3.124, 0.401, 6.886], [3.268, 7.054, 7.624], [10.26, 8.169, 12.449], [1.323, 4.262, 13.226], [4.514, 3.709, 11.517], [9.973, 4.476, 5.908], [5.531, 6.821, 11.209], [5.702, 8.412, 11.45], [5.882, 6.712, 7.453], [10.265, 7.966, 15.347], [6.99, 6.154, 11.075], [7.305, 10.038, 10.178], [1.796, 0.036, 7.756], [5.55, 1.588, 6.335], [4.544, 6.226, 8.211], [0.807, 8.061, 11.156], [3.195, 3.532, 8.302], [9.218, 6.634, 9.764], [9.592, 3.092, 11.79], [8.775, 0.914, 14.522], [10.313, 3.692, 13.137], [1.057, 1.199, 8.65], [6.973, 10.341, 8.662], [4.412, 6.795, 5.326], [4.245, 4.676, 7.828], [9.366, 8.758, 5.474], [4.045, 2.17, 8.411], [4.841, 6.221, 12.564], [7.913, 9.271, 6.054], [8.308, 4.665, 6.231], [7.144, 5.593, 5.427], [2.264, 9.379, 8.801], [2.367, 3.01, 13.214], [2.872, 6.86, 6.046], [5.365, 10.351, 8.304], [4.71, 6.495, 9.82], [7.734, 9.245, 7.703], [2.988, 9.458, 11.317], [6.051, 6.814, 5.841], [0.289, 2.675, 10.751], [7.751, 3.126, 6.205], [6.28, 9.914, 11.437], [9.507, 9.605, 12.567], [3.639, 0.584, 13.362], [0.517, 7.971, 13.9], [1.903, 3.441, 7.29], [1.942, 4.998, 11.92], [0.908, 4.65, 6.768], [0.332, 6.73, 16.36], [3.607, 0.369, 11.809], [0.64, 10.018, 6.785], [0.274, 8.526, 6.294], [4.538, 0.976, 7.453], [1.127, 1.418, 10.245], [1.712, 7.989, 5.656], [7.07, 10.352, 12.752], [7.438, 0.94, 17.399], [2.375, 6.23, 22.988], [7.489, 4.399, 19.169], [10.348, 2.735, 22.781], [0.135, 9.116, 16.426], [2.376, 9.731, 22.991], [10.267, 2.534, 20.646], [4.911, 6.361, 20.567], [1.249, 6.37, 19.052], [10.476, 6.418, 20.694], [6.452, 6.227, 19.257], [3.842, 9.729, 24.388], [6.506, 0.986, 23.286], [7.621, 2.738, 22.989], [5.094, 6.236, 22.804], [6.506, 7.984, 23.286], [2.96, 7.887, 17.083], [5.137, 0.983, 24.761], [7.24, 9.626, 19.486], [7.952, 4.486, 24.805], [7.857, 7.673, 19.643], [6.151, 4.413, 21.074], [0.856, 4.484, 21.032], [7.619, 9.736, 22.991], [0.732, 3.025, 18.94], [3.842, 2.729, 24.388], [9.098, 2.735, 24.369], [10.391, 7.985, 24.736], [7.95, 0.987, 24.804], [10.347, 6.234, 22.781], [3.84, 6.23, 24.386], [5.093, 9.735, 22.805], [1.228, 8.003, 21.155], [1.176, 8.177, 17.98], [2.694, 7.979, 24.804], [10.153, 1.117, 17.379], [2.694, 4.48, 24.804], [5.137, 7.981, 24.761], [1.262, 0.98, 23.269], [3.183, 2.56, 19.365], [2.258, 4.457, 19.347], [1.262, 4.48, 23.266], [1.548, 9.95, 18.875], [2.693, 0.979, 24.809], [4.799, 2.891, 20.715], [9.098, 6.234, 24.368], [1.636, 1.375, 18.117], [5.907, 2.853, 18.975], [10.392, 4.481, 24.737], [9.144, 7.977, 21.162], [10.389, 0.984, 24.737], [5.137, 4.483, 24.762], [6.412, 7.897, 21.181], [5.094, 2.736, 22.805], [1.068, 0.952, 21.193], [7.909, 8.322, 17.44], [0.13, 9.661, 20.722], [3.607, 4.701, 20.839], [2.376, 2.728, 22.99], [5.457, 9.668, 20.456], [1.261, 7.981, 23.266], [9.097, 9.734, 24.369], [8.88, 10.234, 18.143], [7.62, 6.235, 22.989], [10.329, 3.924, 16.057], [2.179, 4.613, 17.166], [7.952, 7.984, 24.803], [6.506, 4.485, 23.287], [10.347, 9.734, 22.781], [8.539, 3.226, 20.328], [9.887, 8.574, 18.974], [5.715, 1.071, 21.142], [6.474, 9.155, 15.333], [5.179, 5.548, 14.202], [2.37, 1.649, 16.406], [9.437, 0.622, 19.881], [5.205, 3.896, 14.22], [4.929, 10.738, 18.62], [2.658, 1.576, 10.99], [3.713, 2.105, 14.822], [8.801, 2.344, 16.17], [2.958, 3.565, 11.405], [4.0, 5.914, 15.463], [5.19, 1.924, 16.438], [4.097, 6.628, 17.093], [1.58, 5.188, 14.505], [0.967, 5.069, 16.126], [6.561, 6.231, 14.856], [4.151, 8.158, 20.15], [5.825, 1.461, 17.878], [5.6, 7.276, 17.016], [8.96, 5.878, 19.503], [8.785, 1.734, 12.061], [7.143, 7.866, 15.928], [3.971, 5.724, 18.58], [7.84, 3.856, 17.368], [8.825, 4.378, 11.185], [8.711, 7.752, 15.02]]}, "notes_on_the_results": {"known_limit": "Where our DFT code holds a lanthanide's 4f shell in the core, it uses pslibrary's PAW files with an added f projector. That projector was set by agreement with VASP, so a repeat in VASP isn't wholly independent. "}, "run_times": ["melt and quench of 2 cells with the learned potential PET-MAD, 64 runs (170 atoms): 2,067 to 5,485 s each on 4 vCPUs (AMD EPYC, Intel Xeon).", "r²SCAN relaxation in our DFT code, 127 runs (170 atoms): 118 to 1,572 s each on 16 vCPUs (AMD EPYC, Intel Xeon).", "HSE06 single point in our DFT code, 4 runs (170 atoms): 917 to 1,765 s each on 16 vCPUs (AMD EPYC, Intel Xeon)."]}